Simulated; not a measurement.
{"formula": "YPa2O6", "space_group": "Immm", "property": "magnetic ground state among collinear orders", "method": {"name": "r²SCAN", "program": "dft", "known_error": "On compounds of Ce, Yb and the actinides in our tests, it told rightly whether a magnet has a net moment or is an antiferromagnet in 29 of 41, and gave moments to 30 of 43 that have no magnetic order. Its competing phases and elements may have used any of our builds. Put on one zero, their energies agreed within 0.13 meV per atom in nine of ten, but about one magnetic run in fifty ended in another state."}, "notes": ["The moments are spins alone, and a site's is that within a sphere whose radius is about 0.4 of its atom's shortest bond.", "The values with spin–orbit coupling rest on a further run, with no atom moved and the spins started along c. All the others leave it out.", "The polarisation is averaged over about 0.1 eV.", "Few compounds of Pa have been made, so a missing competing phase is likelier than usual.", "A partly filled 5f shell has several states in r²SCAN, and a calculation can end in one that is up to 0.1 eV per atom above the lowest, with another gap and another ranking of the magnetic orders.", "The moments on protactinium are the spins alone, without the orbital moment, which opposes the spin and is usually as large or larger. The real moments on protactinium, and their order, may be quite different, or they may vanish.", "r²SCAN can give a metal moments that are too large, or that the real one lacks, and can choose the wrong order."], "caution": "Some of these results are doubtful; see the notes after them.", "structure": {"cell": {"a": 3.847, "b": 5.406, "c": 11.389}, "sites": [["Y", "2a", 0, 0, 0], ["Pa", "4i", 0, 0, 0.3354], ["O", "4h", 0, 0.244, 0.5], ["O", "8l", 0, 0.2527, 0.1696]], "relaxed_in": "r²SCAN", "starting_structure": "a guess, made by putting other elements into another crystal's structure, and relaxing or resizing it with learned potentials"}, "values": {"magnetic_order": "ferromagnetic", "kind_of_order_is_decided_in_this_method": true, "net_moment_μB_per_formula_unit": 1.0, "magnetisation_T": 0.098, "site_moments_μB": {"Pa": 0.39}, "spin_polarisation_at_fermi_level_percent": 96, "whole_band_gap_of_the_insulating_spin_eV": 3.98, "with_spin_orbit": {"sizes_of_spin_moments_μB": {"Pa": 0.27}, "net_spin_moment_μB_per_formula_unit": 0.72}, "without_it_on_the_same_k_points": {"sizes_of_spin_moments_μB": {"Pa": 0.39}, "net_spin_moment_μB_per_formula_unit": 1.0}, "list_of_orders": [{"order": "parallel spins", "energy_meV_per_magnetic_atom": 0}, {"order": "spins opposed in none of the Pa–Pa pairs at 3.75 Å, 1/3 at 3.85 Å and none at 5.37 Å", "energy_meV_per_magnetic_atom": 4.4}, {"order": "spins opposed in all of the Pa–Pa pairs at 3.75 Å, none at 3.85 Å and all at 5.37 Å", "energy_meV_per_magnetic_atom": 6.3}, {"order": "spins opposed in all of the Pa–Pa pairs at 3.75 Å, 1/3 at 3.85 Å and all at 5.37 Å", "energy_meV_per_magnetic_atom": 9.4}]}, "ground_state": {"method": "r²SCAN", "program": "dft", "energy_above_hull_meV_per_atom": 0}, "notes_on_the_results": {"notes": ["By their coarse meshes of k-points, the list's energies can be several meV off.", "This is the lowest state found from 11 collinear starts. The list's distances and energies, per Pa, are from rougher runs with fewer k-points, on the structure relaxed from parallel spins. With the full k-points, and relaxed only where that promised a gain, the best other state lies 5.4 meV per Pa higher. The list leaves out further states, from +10.3 up.", "It is a half-metal, with its gap in the minority spin. r²SCAN puts the filled 5f levels of protactinium too high and the empty ones too low, which can close a gap, and then makes its magnetic order and spin polarisation unreliable. Such salts are usually insulators, so the real crystal may well have a gap.", "Spin–orbit coupling takes the ground state's density of states at the Fermi level from 0.34 to 0.63 per eV per atom. So large a change may come from a sharp peak, and is then unreliable."]}}